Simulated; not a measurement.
{"formula": "CdReO4F", "space_group": "C2/m", "property": "Bader charges", "method": {"name": "r²SCAN, with Bader's analysis of the density", "program": "our DFT code", "known_error": "In our tests on over 100 crystals, our DFT code's and VASP's mean charges of an element differed by 0.01 e in the median, and by about 0.3 e at most, in perchlorates, where our DFT code's match a calculation with all the electrons."}, "notes": ["A Bader charge is not an oxidation state: in a salt it's usually smaller, and in an alloy it also counts how the atoms share the space.", "Our own script averages the atoms' charges, and gives any maximum of the density on a bond between two like atoms of a non-metal or metalloid to those atoms.", "The values leave out spin–orbit coupling.", "The remaining notes are on the crystal's structure and ground state.", "The gap in r²SCAN is typically 20 to 30% too narrow, by our tests."], "structure": {"cell": {"a": 8.977, "b": 7.446, "c": 7.389, "beta": 109.11}, "sites": [["Cd", "4i", 0.1815, 0, 0.156], ["Re", "4i", 0.3552, 0, 0.7245], ["O", "4i", 0.2332, 0, 0.4891], ["O", "4i", 0.4508, 0, 0.2704], ["O", "8j", 0.173, 0.3096, 0.1573], ["F", "4i", 0.0632, 0, 0.8494]], "relaxed_in": "r²SCAN", "starting_structure": "a calculated one from the Alexandria database"}, "values": {"mean_charges_e": {"Cd": 1.51, "Re": 2.97, "O": -0.93, "F": -0.76}, "mean_basin_volumes_Å3": {"Cd": 14.4, "Re": 11.8, "O": 17.0, "F": 16.2}}, "ground_state": {"method": "r²SCAN", "program": "our DFT code", "energy_above_hull_meV_per_atom": 53, "magnetic_order": "none"}, "notes_on_the_results": {"notes": ["The basins leave out 5% of the cell, where the density is under 0.001 electrons per bohr³."]}, "run_times": {"this_property": ["Our DFT code, r²SCAN single point with Bader charges (14 atoms, 192 k-points): 9 s on 16 vCPUs (Intel Xeon)."]}}